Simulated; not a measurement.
{"material": "amorphous Ga₅₀Si₃₀W₂₀ oxide", "nominal_atomic_percent": {"Ga": 16.95, "O": 66.1, "Si": 10.17, "W": 6.78}, "how_its_cells_were_made": "The learned potential PET-MAD-S 1.6 cooled 6 melts of about 100 atoms (starting temperature 3500 to 4100 K) at 77 to 91 K/ps, with its pressure corrected to DFT's, to 45% of their starting temperature, and then to 300 K in a few ps. VASP, in r²SCAN+rVV10 without spin, then relaxed each glass's atoms and volume at 0 K. Springs kept the hot anions from pairing. So fast a quench leaves more disorder than a real glass has, and the composition may really crystallise or unmix.", "cells": 6, "density": {"method": "The volume that VASP's r²SCAN+rVV10 gave after the learned potential's quench.", "known_error": "It was 4% from the measured density (root mean square) in 45 oxide glasses and dense films.", "g_per_cm3": 4.3}, "thermal_conductivity": {"method": "Calculated by the harmonic theory of Allen and Feldman, in r²SCAN+rVV10 without spin, by our plane-wave PAW DFT code. That relaxed each cell's atoms again at its volume, to 0.003 eV/Å, and found its force constants by perturbation theory, at 500 eV and Γ. They were interpolated to 4×4×4 wavevectors, with the long-ranged forces of the Born charges. A mode's diffusivity sums its couplings to the others by the heat flux, and we gave that sum's delta function a Gaussian's standard deviation of 1.1 to 1.2 meV, which is four spacings of the lower half of the modes. The modes have Bose–Einstein statistics, and the structure is frozen at every temperature. Anharmonicity, the long free paths of sound waves, any electrons' heat and a film's interfaces are left out.", "known_error": "It usually reads low, and it failed its check on films. For about 55 bulk oxide glasses at room temperature, it gave a median 0.8 of the measured value, and 0.65 to 1.1 for eight in ten. About a quarter of those were measured as diffusivities, which we multiplied by our own heat capacities. For 19 oxide and nitride films the median was 0.8 too, but that range was 0.5 to 1.6, and it predicted the changes between one laboratory's films no better than assuming none. In–Zn and In–Ga–Zn oxides read 0.45 to 0.75, and no oxide of Hf or Zr could be checked. Other temperatures are nearly unchecked, and the cold values can be much lower still, as Si₃N₄'s was at 100 K.", "numerical_tests": "In tests on three to fourteen oxide cells each, other k-points, a higher cutoff or HSE06 moved the value at 300 K by under 2%. Twice the atoms moved Al₂O₃'s by 2%, and SiO₂'s by −1 ± 8%. VASP's force constants, with our own sum, agreed within 3% in two cells.", "cautions": ["Some of these results are doubtful; see the notes after them."], "at_300_k_w_per_m_k": 0.558, "its_standard_error_over_the_cells": 0.02, "by_cell_at_300_k_w_per_m_k": {"1": 0.504, "2": 0.511, "3": 0.54, "4": 0.635, "5": 0.577, "6": 0.579}, "thermal_diffusivity_at_300_k_mm2_per_s": 0.285, "by_temperature_w_per_m_k": {"100 K": 0.336, "150 K": 0.429, "200 K": 0.488, "250 K": 0.528, "300 K": 0.558, "400 K": 0.598, "500 K": 0.622, "600 K": 0.638}, "notes_on_the_results": {"cautions": ["In cells 3 and 6, some interpolated modes away from Γ are imaginary, and are left out."]}}, "minimum_thermal_conductivity": {"method": "Cahill and Pohl's formula, for comparison, with the speeds of sound from Voigt's averages of VASP's r²SCAN+rVV10 elastic constants. For those a learned potential proposed how the ions follow a strain.", "known_error": "For about 75 oxides and nitrides, the value at 300 K was a median 1.0 times the measured one, and 0.7 to 1.6 for eight in ten. Such cells' Young's moduli average about a fifth under the measured ones, so the speeds are probably a tenth low.", "longitudinal_and_transverse_speeds_km_per_s": [3.99, 2.27], "at_300_k_w_per_m_k": 0.74, "at_high_temperature_w_per_m_k": 0.8}, "thermodynamics": {"method": "Our harmonic sums over the same r²SCAN+rVV10 modes of our DFT code, at constant volume.", "known_error": "They weren't checked against measurements. They leave out anharmonicity, expansion, the glass transition and the configurational entropy.", "heat_capacity_j_per_g_k": {"100 K": 0.196, "150 K": 0.286, "200 K": 0.355, "250 K": 0.41, "300 K": 0.454, "400 K": 0.517, "500 K": 0.557, "600 K": 0.584}, "vibrational_entropy_at_300_k_j_per_k_and_mole_of_atoms": 18.9, "zero_point_energy_mev_per_atom": 82.5}, "vibrations": {"method": "Our sums over the same harmonic r²SCAN+rVV10 modes and Allen–Feldman diffusivities of our DFT code, with the cells pooled. A participation ratio is 1 where all atoms share a mode's energy equally.", "known_error": "They weren't checked against measurements. In four cells of various glasses, VASP's wavenumbers agreed within about 5 cm⁻¹ (root mean square). So small a cell describes the lowest band poorly, and overstates a localised mode's participation ratio.", "columns": ["per cent of the modes", "their mean diffusivity in mm²/s", "per cent of the conductivity at 300 K", "their mean participation ratio at Γ", "per cent of the infrared intensity at Γ, by the Born charges of every cell"], "by_wavenumber_per_cm": {"0 to 100": [10.3, 0.545, 28.3, 0.28, 0.5], "100 to 200": [16.3, 0.382, 30.4, 0.39, 2.7], "200 to 300": [15.4, 0.291, 20.4, 0.39, 5.5], "300 to 400": [12.9, 0.189, 10.0, 0.33, 7.0], "400 to 500": [8.8, 0.105, 3.3, 0.2, 6.5], "500 to 600": [7.8, 0.11, 2.6, 0.16, 9.0], "600 to 700": [6.0, 0.101, 1.5, 0.13, 9.1], "700 to 800": [4.8, 0.086, 0.8, 0.09, 11.4], "800 to 900": [5.3, 0.158, 1.2, 0.11, 18.1], "900 to 1000": [5.2, 0.146, 0.9, 0.11, 11.9], "1000 to 1100": [5.4, 0.117, 0.5, 0.09, 11.9], "1100 to 1200": [2.0, 0.14, 0.2, 0.06, 6.2], "1200 to 1300": [0.1, 0.101, 0.0, 0.03, 0.2]}}, "dielectric_response": {"method": "Perturbation theory in r²SCAN+rVV10 by our DFT code, on a shifted 2×2×2 mesh, with the ions' part from the harmonic modes at Γ. One soft mode can dominate that part in a cell, so these are medians over every cell.", "known_error": "These weren't themselves checked against measurements. In 356 oxide cells both constants were a median 2% above those of a method in VASP, whose static constant erred by about 25% against measured oxides. That one was 1.6 to 1.8 times too high for five of nine films with much La or Zr, and only 0.4 to 0.6 of the four highest measured constants, those of Nb₂O₅, SrTa₂O₆, LaLuO₃ and a bismuth borate.", "electronic_dielectric_constant": 2.87, "static_dielectric_constant": 7.5, "mean_born_charges_e": {"Ga": 2.98, "O": -1.75, "Si": 3.39, "W": 4.54}}, "run_times": ["r²SCAN+rVV10 relaxation, perturbation theory with a field and Allen–Feldman sums in our DFT code, 6 runs (98 to 103 atoms): 513 to 1,052 s each on 16 vCPUs (AMD EPYC, Intel Xeon)."]}